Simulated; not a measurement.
{"material": "amorphous Sc₂O₃ on GaN", "family": "amorphous insulators on GaN and silicon carbide", "design": {"channel": "GaN", "host": "Sc", "guest": null, "share": 0.3, "nitrogen": 0}, "what": "one cell of amorphous Sc₂O₃", "formula": "Sc42O63", "method": "Quenched from the melt with the learned potential PET-MAD, which also gave the vibrations, and relaxed with its cell in r²SCAN (our DFT code). The gap with vibrations is from one snapshot, so its difference from the gap at rest is noisy. A gap is at Γ. It passes over one filled level for every 20 anions, and up to as many empty ones that are spread over fewer than ten atoms. Our DFT code is version 0.2.0, and VASP is version 6.6.1, in our patched build r10. PET-MAD gives forces in two ways, as the gradient of its energy and by a quicker direct prediction, which needn't agree with it. This cell was quenched with the gradient, and the glasses in the method's own check against measurements with the direct forces. The optical permittivity is from r²SCAN in VASP.", "check_against_measurements": {"summary": "Barriers for holes were compared with 18 photoemission values from three groups, mostly of simple oxides on GaN. A change of insulator within one group's values was 0.63 eV off, against 1.03 eV for predicting no change, but among the metal oxides alone it was hardly better than predicting no change. Barriers for electrons failed the same check (1.6 eV off, no better than no change), and oxynitrides, the interface's own dipole and the other properties are unchecked.", "properties": {"barrier for holes": {"bar": "missed, with an error in a change of 0.63 eV, where 0.5 was allowed and predicting no change gives 1.03", "least_change_taken_as_resolved": "0.65 eV"}}, "failed": {"barrier for electrons": "an error in a change of 1.63 eV, against a bar of 0.50 and 1.60 for predicting no change"}}, "known_limit": "Against 12 measured cases on GaN and SiC, ten of this method's conduction edges were within about 0.8 eV, as often high as low. MgO's was about 3 eV too low, and that of an oxide of Al and Ti 1.5 eV too high. So a change in the barrier for electrons between insulators was no better than predicting none.", "caveats": ["By our own rule, a cell is partly crystallised if its cations' strongest Bragg peak is over half a perfect crystal's. Glassy ones have 0.15 to 0.4 of it, and some lie between.", "The hybrid's gaps of these glasses can miss those of real films by about 2 eV either way. Silica's is 9.9 eV against a measured 8.9 (Afanas'ev and Stesmans, 2000), and MgO's barriers on GaN are 2.3 eV for holes and 0.1 for electrons, against a measured 1.2 and 2.8 (Supardan and colleagues, 2019)."], "quench_ps": 14.7, "partly_crystallised": false, "density_g_cm3": 3.842, "optical_permittivity_zz": 4.411, "gap_ev": {"r2scan": 4.074, "hse06": 5.296, "dielectric_dependent_pbe0": 5.828, "dielectric_dependent_pbe0_with_vibrations": 5.31}, "cations": {"Sc": {"anions_around": 6.119, "median_bond_angstrom": 2.119}}, "largest_force_left_ev_angstrom": 0.032, "structure_from_learned_potential": {"lattice_angstrom": [[10.794, 0.0, 0.0], [0.0, 10.794, 0.0], [0.0, 0.0, 10.794]], "sites_fractional": [["O", 0.0648, 0.1939, 0.1506], ["Sc", 0.1903, 0.2167, 0.7998], ["Sc", 0.9138, 0.1517, 0.2463], ["Sc", 0.5407, 0.827, 0.9324], ["Sc", 0.2034, 0.0729, 0.5236], ["O", 0.3784, 0.2229, 0.7913], ["O", 0.5401, 0.7732, 0.3067], ["Sc", 0.8123, 0.6784, 0.6483], ["O", 0.2082, 0.6211, 0.6209], ["O", 0.7561, 0.5105, 0.7356], ["Sc", 0.8324, 0.1101, 0.7703], ["O", 0.5134, 0.2858, 0.2401], ["O", 0.2631, 0.4541, 0.3826], ["Sc", 0.9091, 0.5584, 0.0887], ["O", 0.3853, 0.8456, 0.0473], ["O", 0.4717, 0.5765, 0.7825], ["O", 0.9643, 0.7747, 0.5788], ["O", 0.0274, 0.4449, 0.1973], ["O", 0.0409, 0.8791, 0.3475], ["Sc", 0.4011, 0.8276, 0.4245], ["O", 0.3199, 0.2207, 0.4248], ["O", 0.4966, 0.1238, 0.0075], ["Sc", 0.3281, 0.0286, 0.9977], ["O", 0.1335, 0.2238, 0.6207], ["O", 0.7593, 0.2445, 0.1807], ["O", 0.1712, 0.8976, 0.5971], ["O", 0.7852, 0.5554, 0.4947], ["Sc", 0.1587, 0.4474, 0.5535], ["O", 0.1844, 0.0195, 0.834], ["O", 0.5097, 0.3949, 0.9869], ["O", 0.3186, 0.1053, 0.1826], ["Sc", 0.8171, 0.8203, 0.9131], ["Sc", 0.7016, 0.387, 0.593], ["Sc", 0.9325, 0.8258, 0.1956], ["O", 0.2912, 0.62, 0.1063], ["O", 0.357, 0.0617, 0.6201], ["O", 0.667, 0.0597, 0.7028], ["O", 0.5627, 0.2898, 0.4764], ["Sc", 0.6683, 0.6263, 0.3602], ["O", 0.8431, 0.729, 0.0623], ["Sc", 0.5842, 0.9116, 0.6367], ["Sc", 0.8942, 0.3999, 0.8218], ["O", 0.2753, 0.7129, 0.3592], ["O", 0.6777, 0.9226, 0.9967], ["O", 0.6762, 0.7534, 0.7978], ["O", 0.598, 0.0551, 0.2421], ["Sc", 0.0401, 0.0748, 0.9905], ["Sc", 0.4281, 0.1004, 0.3275], ["O", 0.463, 0.9539, 0.8197], ["Sc", 0.5596, 0.1563, 0.8273], ["Sc", 0.3965, 0.2744, 0.0882], ["Sc", 0.6531, 0.4141, 0.1296], ["O", 0.0111, 0.4971, 0.9434], ["O", 0.7814, 0.5201, 0.239], ["Sc", 0.8945, 0.9119, 0.4768], ["Sc", 0.6626, 0.9163, 0.3446], ["O", 0.5305, 0.978, 0.4608], ["Sc", 0.1189, 0.3543, 0.0315], ["O", 0.7232, 0.8298, 0.5463], ["O", 0.842, 0.2756, 0.6777], ["Sc", 0.9132, 0.4716, 0.3717], ["Sc", 0.6354, 0.56, 0.8756], ["O", 0.9273, 0.9701, 0.8671], ["O", 0.2222, 0.4193, 0.8642], ["O", 0.5708, 0.3197, 0.7179], ["Sc", 0.1771, 0.5712, 0.251], ["Sc", 0.4027, 0.5995, 0.6158], ["O", 0.801, 0.7914, 0.3205], ["O", 0.538, 0.5278, 0.2432], ["Sc", 0.4229, 0.2432, 0.6021], ["O", 0.0448, 0.3515, 0.4362], ["O", 0.8127, 0.3072, 0.432], ["Sc", 0.1732, 0.2936, 0.3091], ["Sc", 0.6798, 0.0907, 0.0707], ["Sc", 0.1103, 0.5836, 0.8002], ["Sc", 0.3076, 0.9097, 0.7261], ["Sc", 0.9569, 0.2158, 0.5358], ["Sc", 0.2046, 0.7636, 0.0302], ["O", 0.8023, 0.0589, 0.3839], ["O", 0.9361, 0.7213, 0.7997], ["O", 0.3431, 0.4124, 0.622], ["Sc", 0.6751, 0.2087, 0.3491], ["Sc", 0.0362, 0.8753, 0.7361], ["O", 0.7283, 0.1771, 0.9121], ["O", 0.0059, 0.236, 0.8873], ["Sc", 0.4551, 0.6777, 0.1568], ["O", 0.2353, 0.198, 0.9854], ["O", 0.2929, 0.972, 0.3772], ["O", 0.5293, 0.5539, 0.4852], ["O", 0.7668, 0.4659, 0.9859], ["Sc", 0.1607, 0.0066, 0.2529], ["O", 0.063, 0.6954, 0.1446], ["O", 0.2575, 0.3751, 0.1588], ["O", 0.018, 0.4689, 0.6914], ["O", 0.1501, 0.9422, 0.0774], ["Sc", 0.1262, 0.7403, 0.4797], ["O", 0.5712, 0.6629, 0.0183], ["O", 0.1844, 0.7642, 0.8425], ["Sc", 0.448, 0.4182, 0.3737], ["Sc", 0.4042, 0.4079, 0.8236], ["O", 0.053, 0.5903, 0.4074], ["O", 0.0712, 0.1247, 0.3783], ["O", 0.8988, 0.0109, 0.1288], ["O", 0.4257, 0.7932, 0.6089], ["O", 0.9424, 0.0343, 0.6181]]}, "structure_after_r2scan": {"lattice_angstrom": [[10.78, 0.158, 0.098], [0.158, 10.667, 0.196], [0.098, 0.196, 10.891]], "sites_fractional": [["O", 0.0669, 0.174, 0.1356], ["Sc", 0.1837, 0.2177, 0.7998], ["Sc", 0.9123, 0.17, 0.2454], ["Sc", 0.5345, 0.835, 0.9538], ["Sc", 0.2052, 0.066, 0.5213], ["O", 0.3784, 0.2015, 0.7826], ["O", 0.545, 0.7754, 0.3172], ["Sc", 0.8463, 0.6424, 0.6413], ["O", 0.209, 0.6149, 0.611], ["O", 0.739, 0.5105, 0.7437], ["Sc", 0.8282, 0.107, 0.7533], ["O", 0.5062, 0.2871, 0.2561], ["O", 0.2631, 0.458, 0.3919], ["Sc", 0.909, 0.564, 0.0849], ["O", 0.3708, 0.8644, 0.059], ["O", 0.4574, 0.5605, 0.7881], ["O", 0.9774, 0.7659, 0.573], ["O", 0.0166, 0.4271, 0.2001], ["O", 0.0438, 0.8864, 0.3454], ["Sc", 0.4068, 0.8351, 0.4353], ["O", 0.3286, 0.216, 0.4301], ["O", 0.5027, 0.143, 0.009], ["Sc", 0.3402, 0.0516, 0.9883], ["O", 0.1342, 0.2165, 0.6232], ["O", 0.7504, 0.2568, 0.1724], ["O", 0.1757, 0.8929, 0.6007], ["O", 0.7925, 0.537, 0.494], ["Sc", 0.1747, 0.4302, 0.5808], ["O", 0.1898, 0.0318, 0.8697], ["O", 0.5118, 0.4094, 0.9928], ["O", 0.3139, 0.1151, 0.173], ["Sc", 0.8056, 0.8215, 0.906], ["Sc", 0.6837, 0.3971, 0.6056], ["Sc", 0.944, 0.8285, 0.1895], ["O", 0.2955, 0.6263, 0.1039], ["O", 0.3541, 0.0456, 0.6198], ["O", 0.6669, 0.041, 0.7049], ["O", 0.5817, 0.2855, 0.4862], ["Sc", 0.6723, 0.6257, 0.3669], ["O", 0.8446, 0.7417, 0.0608], ["Sc", 0.598, 0.8807, 0.6515], ["Sc", 0.883, 0.3982, 0.8304], ["O", 0.2946, 0.7134, 0.3505], ["O", 0.6728, 0.9376, 0.9863], ["O", 0.6485, 0.7599, 0.8122], ["O", 0.6, 0.0588, 0.2344], ["Sc", 0.0162, 0.0614, 0.9885], ["Sc", 0.4288, 0.0998, 0.3156], ["O", 0.4507, 0.9594, 0.8363], ["Sc", 0.5642, 0.1404, 0.8318], ["Sc", 0.4007, 0.2945, 0.0984], ["Sc", 0.6534, 0.4308, 0.1354], ["O", 0.0171, 0.4887, 0.9435], ["O", 0.7811, 0.5305, 0.2368], ["Sc", 0.8927, 0.9014, 0.4678], ["Sc", 0.665, 0.9186, 0.3392], ["O", 0.5325, 0.9803, 0.4577], ["Sc", 0.1089, 0.3418, 0.0459], ["O", 0.7318, 0.8086, 0.5517], ["O", 0.8408, 0.2803, 0.6657], ["Sc", 0.9208, 0.4726, 0.3648], ["Sc", 0.6157, 0.5636, 0.8853], ["O", 0.9228, 0.9666, 0.8564], ["O", 0.2106, 0.4195, 0.7823], ["O", 0.5671, 0.3088, 0.7291], ["Sc", 0.1806, 0.567, 0.2419], ["Sc", 0.4035, 0.593, 0.6212], ["O", 0.8087, 0.7935, 0.3208], ["O", 0.5358, 0.5298, 0.2616], ["Sc", 0.4358, 0.2195, 0.6014], ["O", 0.0524, 0.3677, 0.4575], ["O", 0.8419, 0.2881, 0.3906], ["Sc", 0.1822, 0.3024, 0.3298], ["Sc", 0.6945, 0.1007, 0.0683], ["Sc", 0.1031, 0.585, 0.7949], ["Sc", 0.3077, 0.9018, 0.7335], ["Sc", 0.9596, 0.2175, 0.5274], ["Sc", 0.202, 0.7709, 0.0257], ["O", 0.8008, 0.0531, 0.3771], ["O", 0.9278, 0.7201, 0.7971], ["O", 0.3675, 0.3993, 0.5994], ["Sc", 0.6763, 0.2071, 0.3472], ["Sc", 0.0273, 0.8685, 0.7221], ["O", 0.7391, 0.1814, 0.8991], ["O", 0.0107, 0.238, 0.8925], ["Sc", 0.4449, 0.684, 0.1819], ["O", 0.269, 0.2654, 0.969], ["O", 0.293, 0.9739, 0.372], ["O", 0.5453, 0.5464, 0.503], ["O", 0.7681, 0.4768, 0.9861], ["Sc", 0.1597, 0.0138, 0.2459], ["O", 0.0618, 0.682, 0.1308], ["O", 0.2465, 0.3833, 0.1709], ["O", 0.9851, 0.4983, 0.6907], ["O", 0.1078, 0.9239, 0.095], ["Sc", 0.1341, 0.7344, 0.4658], ["O", 0.5635, 0.6649, 0.0376], ["O", 0.179, 0.7662, 0.8372], ["Sc", 0.449, 0.4155, 0.3974], ["Sc", 0.3989, 0.3849, 0.8273], ["O", 0.0465, 0.6112, 0.3752], ["O", 0.0761, 0.138, 0.375], ["O", 0.8752, 0.0255, 0.1253], ["O", 0.4298, 0.7874, 0.6195], ["O", 0.9434, 0.0281, 0.608]]}, "run_times": ["r²SCAN and HSE06 on the channel's crystal in our DFT code (4 atoms): 11 s on 16 vCPUs (Intel Xeon).", "melt and quench of the insulator on the channel with PET-MAD, 10 runs (287 atoms): 556 to 1,922 s each on 16 vCPUs (AMD EPYC, Intel Xeon).", "r²SCAN relaxation of the stack in our DFT code, 10 runs (377 atoms): 369 to 1,506 s each on 16 vCPUs (AMD EPYC, Intel Xeon).", "melt, quench and vibrations of the glass with PET-MAD, on its energy's gradient, 6 runs (105 atoms): 5,042 to 5,521 s each on 4 vCPUs (AMD EPYC).", "r²SCAN relaxation of the glass in our DFT code, 6 runs (105 atoms): 100 to 505 s each on 16 vCPUs (AMD EPYC, Intel Xeon).", "levels of the glass in our DFT code, once with HSE06 and twice with dielectric-dependent PBE0, 6 runs (105 atoms): 187 to 273 s each on 16 vCPUs (AMD EPYC)."]}